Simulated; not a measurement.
{"formula": "Si3P4", "space_group": "P-43m", "property": "surface energy and band edges", "of": {"face": "(1 1 1)", "terminations": ["half a plane of Si, with P at 2.00 Å beneath it as cut", "half a plane of Si, with 3 P at 0.67 Å beneath it as cut"]}, "method": {"name": "r²SCAN on a slab", "program": "dft"}, "notes": ["The cut leaves half of one plane on each side, and a face that ends in a whole plane can have very different values.", "The cut breaks 13.4 Si–P (2.27 Å) bonds per nm², for the two new faces together.", "The slab's two sides differ, so its energy and stress are their means, and any pair of numbers is in the order of the terminations.", "The slab is bare and stoichiometric. A learned potential (PET-OMat) chose its cut."], "caution": "Some of these results are doubtful; see the notes after them.", "values": {"mean_surface_energy_J_per_m2": null, "ionisation_energy_eV": null, "electron_affinity_eV": null}, "structure": {"cell": {"a": 5.083}, "sites": [["Si", "3c", 0, 0.5, 0.5], ["P", "4e", 0.2274, 0.2274, 0.2274]], "relaxed_in": "r²SCAN", "starting_structure": "a calculated one from the Alexandria database", "slab": {"atoms": 84, "thickness_A": 17.6, "surface_cell": {"a": 7.19, "b": 12.45, "gamma": 90.0}}}, "ground_state": {"method": "r²SCAN", "program": "dft", "energy_above_hull_meV_per_atom": 31, "magnetic_order": "none"}, "notes_on_the_results": {"notes": ["As cut, the slab has an electric field inside, from a polar cut or from charge that passes between its sides, and it wasn't relaxed. Another termination of this face needn't have one. Such a field tilts a slab's levels, and makes its energy depend on its thickness. So its figures are unreliable, and none is given as a value.", "The remaining notes are on the crystal's structure and ground state.", "At its size, the gap in r²SCAN is typically 20 to 40% too narrow, by our tests, and can be under half the real one."], "on_the_method": {"known_error": "None applies, since it gives no value."}}, "run_times": {"this_property": ["The learned potential PET-OMat, first guess at the structure, which DFT may not use (7 atoms): 14 s on 4 vCPUs (AMD EPYC).", "The learned potential PET-OMat, screening and relaxations of candidate slabs, 3 runs (at most 128 atoms): from 51 s (1 face) to 7.3 min (9 faces) on 16 vCPUs (Intel Xeon), summing to 9.3 min.", "r²SCAN single point, 17 runs: from 9 s (28 atoms, 36 k-points, cell with vacuum) to 2.4 min (84 atoms, 40 k-points, cell with vacuum) on 16 vCPUs (AMD EPYC), summing to 11 min.", "r²SCAN single point, 8 runs: from 6 s (7 atoms, 192 k-points) to 29 s (7 atoms, 1,672 k-points) on 4 vCPUs (AMD EPYC), summing to 2.1 min.", "r²SCAN single point, 6 runs: from 5 s (14 atoms, 112 k-points) to 48 s (7 atoms, 1,472 k-points) on 4 vCPUs, summing to 2.3 min.", "r²SCAN single point, 2 runs (cell with vacuum): 34 s (56 atoms, 16 k-points) and 81 s (28 atoms, 64 k-points) on 16 vCPUs.", "r²SCAN relaxation in a fixed cell, 4 runs (cell with vacuum): from 22 s (21 atoms, 25 k-points, 6 steps) to 2.2 min (56 atoms, 9 k-points, 9 steps) on 4 vCPUs, summing to 5.9 min.", "r²SCAN relaxation in a fixed cell (28 atoms, 36 k-points, cell with vacuum, 6 steps): 31 s on 16 vCPUs (AMD EPYC).", "r²SCAN relaxation in a fixed cell, 7 runs (cell with vacuum): from 16 s (28 atoms, 25 k-points, 6 steps) to 89 s (42 atoms, 36 k-points, 8 steps) on 16 vCPUs (AMD EPYC), summing to 5.1 min.", "r²SCAN single point with band energies, 3 runs (cell with vacuum): from 18 s (28 atoms, 36 k-points, bands at 24 k-points) to 99 s (84 atoms, 16 k-points, bands at 20 k-points) on 16 vCPUs (AMD EPYC), summing to 2.7 min.", "r²SCAN single point with band energies, 2 runs (7 atoms, bands at 1 k-point): 5 s (108 k-points) and 5 s (128 k-points) on 4 vCPUs (AMD EPYC).", "HSE06 single point with band energies (7 atoms, 108 k-points, bands at 2 k-points): 7 s on 16 vCPUs (AMD EPYC).", "HSE06 single point, 5 runs (cell with vacuum): from 26 s (21 atoms, 16 k-points) to 72 s (42 atoms, 9 k-points) on 16 vCPUs (AMD EPYC), summing to 4.4 min.", "Together these used 10 vCPU-hours.", "These runs were for 6 cuts of its faces together."]}}